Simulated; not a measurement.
{"property": "migration barrier of a dopant or an impurity", "host": "GaN", "host_structure": "wurtzite", "guest": "Pd", "defect": "interstitial Pd", "charge": 0, "unpaired_electrons": 0, "choice_of_charge": "A rough first look in r²SCAN tried the charges +2, +1 and 0. This one was taken as the lowest of those over part of the gap. It needn't be the stable one at a given Fermi level.", "definition": "The highest point of the lowest path that was found on which the guest can travel without end in at least one direction, counted from the defect's lowest form (a form is a relaxed local minimum), at a fixed charge and spin. As for diffusion in equilibrium, the path needn't pass through that form, though a guest that starts there has to get out of it first. The guest may take a host atom's site while that atom stays beside it (within 3.3 Å for the lowest form, unless the path has a lower one, and about 4.7 Å on the way, or 0.3 Å more in the larger cell). It leaves out the energy to form the defect, and any trapping at others.", "method": "Plane-wave PAW DFT in our DFT code, on the host's r²SCAN lattice, with the supercell fixed and all atoms free. Forms were relaxed from many starts and joined by climbing-image elastic bands, in r²SCAN at 420 eV, in 96 sites with one mean-value k-point. The search then went on from its low forms and hops in 300 sites with one mean-value k-point. In all it took 87 relaxations and 70 bands in r²SCAN. r²SCAN's barrier is from single points on the deciding structures, at 520 eV with 2×2×2 k-points. HSE06's adds to each of those the change from r²SCAN to HSE06 in the 96-site cell, where both relaxed the forms and the bands. HSE06 had no search of its own. The barrier has no spin polarisation. Single points at 420 eV, with the searches' k-points, then tested the lowest form and the highest saddle against r²SCAN's triplet and, if that lay under 2.5 eV above, against a start with opposite spins. Warnings about magnetism can come from those. There is no zero-point, thermal, spin–orbit or added dispersion term.", "known_errors": "Against measured barriers of interstitials, r²SCAN missed 13 in covalent semiconductors, mostly silicon, by 0.11 eV on average (at worst 0.75 too low); 5 of H, Li and He in TiO₂, SnO₂ and In₂O₃ by 0.42 eV on average (at worst 1.15 too low); and 10 loosely measured ones, most in nitrides, by 0.43 eV on average (at worst 1.15 too low). HSE06 did about as well. None was of a halogen or in HfO₂, ZrO₂ or Al₂O₃, and a measured barrier can include trapping or be along a harder direction. The search can miss a lower form or path. A second one, with other random starts and twice the effort, moved 3 of 97 barriers by over 0.1 eV. VASP, on the same structures, came within 0.02 eV of 18 r²SCAN barriers of closed-shell defects in hosts with a gap, on average, and 0.11 at worst.", "migration_barrier_eV": {"r2SCAN": 0.64, "HSE06": 0.59}, "r2SCAN_barrier_is_for_travel": "within the (0 0 1) plane", "directions": {"about": "These are r²SCAN's as relaxed, and those by extent count from form A. Directions and planes are in the conventional cell, and stand for their equivalents, which together may span more dimensions than one path does. All but the lowest had a lighter search, and so are upper bounds.", "r2SCAN_barriers_by_extent_of_travel_eV": {"within the (0 0 1) plane": 0.64, "in all three dimensions": 1.46}}, "path": {"about": "Structures and energies here are r²SCAN's as relaxed, before the final single points, and energies count from form A. A letter stands for all of a form's copies by symmetry, and a hop may be taken either way. Up to five of the lowest forms are listed, with those on the path. Other atoms than those named may lie well off their sites.", "forms": {"A": {"r2SCAN_energy_eV": 0.0, "is": "Pd between the sites. Nearest to the guest are 2 N at 2.04 Å, 1 Ga at 2.17 Å, 1 N at 2.42 Å and 2 Ga at 2.43 Å."}, "B": {"r2SCAN_energy_eV": 0.39, "is": "Pd between the sites. Nearest to the guest are 1 N at 2.07 Å, 1 Ga at 2.21 Å, 4 Ga at 2.41 to 2.56 Å and 4 N at 2.48 to 2.57 Å."}, "C": {"r2SCAN_energy_eV": 0.59, "is": "Pd between the sites. Nearest to the guest are 2 N at 2.00 to 2.05 Å and 4 Ga at 2.19 to 2.47 Å."}}, "hops": [{"hop": 1, "between": ["A", "B"], "largest_moves": "N by 1.0 Å and Pd by 1.0 Å", "r2SCAN_energies_along_it_eV": [0.0, 0.11, 0.64, 0.49, 0.39], "is_the_highest": true}, {"hop": 2, "between": ["B", "B"], "largest_moves": "Pd by 1.9 Å", "r2SCAN_energies_along_it_eV": [0.4, 0.41, 0.4, 0.41, 0.39]}], "a_sequence_of_hops_that_repeats": [1, 2, 1], "at_the_highest_saddle": "Nearest to the guest are 2 N at 2.04 to 2.18 Å, 4 Ga at 2.26 to 2.45 Å and 1 N at 2.41 Å."}, "r2SCAN_as_relaxed_by_sites_in_the_supercell_eV": {"96": 0.59, "300": 0.64, "96, for the larger cell's form and saddle": 0.57}, "structures": {"about": "The cells are the host's r²SCAN ones. The atoms are those within 4.5 Å of the guest, in Å from it, as r²SCAN relaxed them. The saddle needn't lie beside the lowest form.", "space_group": "P6_3mc (186)", "conventional_cell_ang": [[3.183, 0.0, 0.0], [-1.591, 2.757, 0.0], [0.0, 0.0, 5.183]], "supercell_ang": [[0.0, 0.0, 15.55], [15.915, 0.0, 0.0], [-7.957, 13.783, 0.0]], "lowest_form": ["Pd 0.00 0.00 0.00", "N 1.22 -1.63 0.02", "N -0.80 1.87 0.02", "Ga 1.62 0.93 1.11", "N -2.09 -1.21 0.14", "Ga -2.16 0.72 0.84", "Ga -0.46 -2.23 0.84", "Ga -0.45 1.66 -1.88", "Ga 1.21 -1.23 -1.88", "N 1.20 0.69 -2.47", "Ga -2.02 -1.17 -1.82", "N -2.03 0.67 -2.48", "N -0.43 -2.10 -2.48", "N 1.29 0.74 2.93", "N 2.99 1.72 0.16", "N -2.01 0.69 2.78", "N -0.40 -2.09 2.78", "Ga -0.43 3.52 0.81", "Ga 2.83 -2.14 0.81", "Ga 2.78 1.60 -1.80", "Ga -0.41 1.62 3.40", "Ga 1.20 -1.17 3.40", "N -3.70 1.62 0.15", "N -0.45 -4.02 0.15", "Ga -2.00 -1.16 3.39", "Ga -3.64 -2.11 0.80", "N -0.40 3.49 -2.48", "N 2.83 -2.09 -2.48", "Ga -3.59 1.60 -1.80", "Ga -0.41 -3.92 -1.80", "N -0.39 3.46 2.76", "N 2.80 -2.07 2.76"], "highest_saddle": ["Pd 0.00 0.00 0.00", "N 1.32 -1.06 1.16", "N -0.62 2.01 0.55", "Ga 1.44 0.92 1.48", "Ga 1.21 -0.94 -1.69", "N -2.12 -0.95 0.64", "Ga -0.45 -1.93 1.38", "Ga -0.48 1.94 -1.43", "N 1.19 1.00 -2.11", "Ga -2.05 -0.92 -1.36", "Ga -2.09 0.95 1.28", "N -0.46 -1.88 -2.08", "N -2.05 0.93 -2.03", "N 2.84 1.87 0.62", "Ga 2.76 1.84 -1.35", "N 1.20 0.96 3.34", "Ga 2.91 -1.93 1.33", "N -0.42 -3.70 0.62", "N -0.46 -1.87 3.31", "N -2.02 0.92 3.22", "N 2.81 -1.86 -2.02", "Ga -0.42 -3.67 -1.34", "Ga -0.43 3.73 1.26", "Ga 1.20 -0.95 3.80", "N -3.67 1.85 0.61", "Ga -3.62 1.85 -1.34", "N -0.43 3.75 -2.03", "Ga -0.43 1.86 3.85", "Ga -3.66 -1.86 1.27", "Ga 1.17 0.96 -4.03", "Ga -0.45 -1.85 -4.01", "Ga -2.04 -0.92 3.87"]}, "warnings_in_any_run_including_those_set_aside": {"cutoff_below_recommended": "The cutoff of 420 eV is below the recommended 500 eV.", "lost_moment": "An atom or the cell lost its initial magnetic moment.", "changed_orbitals": "An atom's p, d or f electrons moved to other orbitals or atoms between two SCF runs.", "neb_end_point": "The first end point is at least 0.016 eV higher than another geometry on the same side of the energy maximum, so the barrier from this end point is underestimated."}, "run_times": ["a first look at one charge, with several r²SCAN relaxations side by side, in our DFT code (97 atoms): 425 s on 16 vCPUs (AMD EPYC).", "a stretch of the search, which is many r²SCAN relaxations and elastic bands, in our DFT code, 4 runs (97 to 301 atoms): 1,522 to 6,791 s each on 16 vCPUs (AMD EPYC).", "r²SCAN single point, in our DFT code, 2 runs (97 atoms): 27 to 31 s each on 16 vCPUs (AMD EPYC).", "r²SCAN single point, at the higher cutoff and on the finer mesh, in our DFT code, 4 runs (301 atoms): 459 to 525 s each on 16 vCPUs (AMD EPYC).", "relaxations in r²SCAN and then in HSE06, in our DFT code (97 atoms): 117 s on 16 vCPUs (Intel Xeon).", "elastic bands in r²SCAN and then in HSE06, with their ends' relaxations, in our DFT code, 3 runs (97 atoms): 473 to 805 s each on 16 vCPUs (AMD EPYC).", "HSE06 single point, in our DFT code (97 atoms): 89 s on 16 vCPUs (AMD EPYC).", "r²SCAN single points that test a closed shell against spin-polarised states, in our DFT code (301 atoms): 989 s on 16 vCPUs (AMD EPYC).", "r²SCAN and HSE06 single points that test a closed shell against spin-polarised states, in our DFT code, 2 runs (97 atoms): 286 to 301 s each on 16 vCPUs (AMD EPYC)."]}